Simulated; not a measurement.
{"formula": "Y2NiPtO6", "space_group": "P2_1/c", "property": "dielectric response", "method": {"name": "r²SCAN+U (U = 2.4 eV on Ni) finite displacements for the vibrations and the Born charges, by forces and Berry phases, and HSE06 perturbation theory for the electronic permittivity, at 0 K, in its magnetic order", "program": "dft", "known_error": "In our tests of this method on magnetic insulators in which HSE06 gave a value, most of them with a U, the electronic permittivity was typically 5% from the measured one (12 crystals, whose mean errors reached 10%), and the static one typically 7% (15, many measured at room temperature, whose mean errors reached 21%)."}, "notes": ["Perturbation theory here doesn't take r²SCAN with spin, so the electronic permittivity is HSE06's, on the same structure.", "The indices and the reflectance, at normal incidence, hold well below the gap and above the vibrations, and the polarisability is by Clausius and Mossotti's relation. A single permittivity is a mean over directions, and the single index and the reflectance follow from the mean electronic permittivity. The principal indices are listed lowest first, and the birefringence is their spread.", "Tensors have x along a and y in the plane of a and b, and a Born tensor is that of the atom at its site's listed position, with a row for each direction of the field. An element's sites are numbered in the structure's order.", "The listed frequencies are harmonic, at Γ and transverse, with each degenerate set given once. Stability away from Γ wasn't calculated.", "The values leave out spin–orbit coupling.", "The remaining notes are on the crystal's structure and ground state.", "In our tests on oxides of divalent Mn or Ni, the gap in r²SCAN with a U was mostly too narrow, by up to 1.8 eV.", "r²SCAN+U can choose the wrong magnetic order, or give one to a crystal that really has none."], "values": {"static_permittivity": 14.8, "electronic_permittivity": 5.07, "ionic_permittivity": 9.73, "refractive_index": 2.25, "principal_refractive_indices": [2.22, 2.246, 2.289], "birefringence": 0.069, "reflectance_below_the_gap": 0.148, "electronic_polarisability_Å3_per_formula_unit": 15.7, "static_permittivity_tensor": [[15.2, 0, 0], [0, 13.3, 0], [0, 0, 15.9]], "electronic_permittivity_tensor": [[5.03, 0, -0.03], [0, 5.24, 0], [-0.03, 0, 4.94]], "born_charges_e": [{"site": "Y", "mean": 3.96, "tensor": [[4.04, -0.2, -0.26], [-0.27, 4.12, 0.11], [0.1, 0.47, 3.71]]}, {"site": "Ni", "mean": 2.26, "tensor": [[2.14, -0.26, 0.31], [0.28, 2.42, 0.1], [-0.39, 0.26, 2.23]]}, {"site": "Pt", "mean": 2.52, "tensor": [[2.46, -0.25, -0.18], [0.13, 2.61, -0.09], [0.39, -0.11, 2.5]]}, {"site": "O1", "mean": -2.1, "tensor": [[-2.0, -0.38, -0.32], [-0.44, -1.63, 0.22], [-0.46, 0.16, -2.66]]}, {"site": "O2", "mean": -2.1, "tensor": [[-2.43, 0.46, 0.12], [0.52, -2.15, -0.12], [0.13, 0.03, -1.73]]}, {"site": "O3", "mean": -2.15, "tensor": [[-1.9, -0.6, 0.39], [-0.39, -2.86, 0.53], [0.22, 0.33, -1.69]]}], "infrared_active_frequencies_cm-1": [79, 125, 135, 149, 154, 158, 170, 171, 190, 220, 233, 237, 243, 250, 265, 271, 282, 298, 316, 392, 415, 437, 458, 481, 483, 498, 528, 550, 553, 570, 575, 581, 601], "permittivity_that_each_adds": [0.01, 0.45, 0.07, 0.09, 0.05, 0.93, 1.86, 0.94, 0.75, 0.07, 0.12, 0.25, 0.01, 0.15, 0.01, 0.48, 0.23, 0.17, 0.2, 0.49, 0.01, 0.03, 0.34, 0.57, 0.07, 0.16, 0.0, 0.02, 0.43, 0.36, 0.03, 0.3, 0.06], "other_optical_frequencies_cm-1": [130, 137, 139, 151, 177, 223, 264, 269, 273, 314, 327, 347, 410, 420, 443, 457, 463, 509, 585, 589, 601, 625, 635, 635], "highest_polar_longitudinal_frequency_cm-1": 686}, "structure": {"cell": {"a": 5.278, "b": 5.7, "c": 9.252, "beta": 124.73}, "sites": [["Y", "4e", 0.2736, 0.078, 0.7495], ["Ni", "2a", 0, 0, 0], ["Pt", "2d", 0.5, 0, 0.5], ["O", "4e", 0.1276, 0.047, 0.2513], ["O", "4e", 0.2456, 0.6907, 0.0594], ["O", "4e", 0.3799, 0.1956, 0.0607]], "relaxed_in": "r²SCAN+U (U = 2.4 eV on Ni)", "starting_structure": "a calculated one from the Alexandria database"}, "ground_state": {"method": "r²SCAN+U", "program": "dft", "energy_above_hull_meV_per_atom": 23, "magnetic_order": "ferromagnetic"}, "notes_on_the_results": {"notes": ["Of the 9.73 that the ions add to the mean permittivity, 1.86 comes from the vibration at 170 cm⁻¹ (kinetic energy 60% Y and 28% Pt), 0.94 from that at 171 cm⁻¹ (57% Y, 23% Ni and 10% Pt) and 0.93 from that at 158 cm⁻¹ (41% Y, 30% Ni and 23% Pt). The lowest vibration that adds 0.1 or more is at 125 cm⁻¹ (67% Pt, 20% O and 11% Y), and adds 0.45. The polar vibrations' mean frequency, weighted by what each adds and taken over inverse squares, is 206 cm⁻¹.", "The lowest optical vibration's kinetic energy is 43% Y, 32% Pt and 21% O, and the highest one's 100% O.", "The structure's symmetry forbids piezoelectricity.", "For comparison, the crystal was relaxed again and calculated wholly in PBEsol, with a U of 6.2 eV on Ni. Its volume there is 1.2% smaller. Its gap on the k-mesh is then 1.84 eV. That gives a mean electronic permittivity of 5.93 and a static one of 16.1, with the lowest vibration at 73 cm⁻¹. That relaxation, and any run in PBEsol with phonons or Berry phases, count in this record's times, but not in its values."]}, "run_times": {"this_property": ["r²SCAN+U finite-difference Γ-point phonons with their ground state (20 atoms, 72 k-points, spin-polarised): 9.4 min on 16 vCPUs (Intel Xeon).", "r²SCAN+U single point with Berry-phase polarisation, 31 runs (20 atoms, 120 k-points, spin-polarised): 21 to 80 s each on 16 vCPUs, summing to 24 min.", "HSE06 single point (20 atoms, 24 k-points, spin-polarised): 44 s on 16 vCPUs (Intel Xeon).", "HSE06 DFPT permittivity and Born charges with their ground state (20 atoms, 24 k-points, further k-points of its own for the field's response, spin-polarised): 5.6 min on 32 vCPUs (Intel Xeon).", "PBEsol+U single point (20 atoms, 48 k-points, spin-polarised): 24 s on 4 vCPUs (Intel Xeon).", "PBEsol+U single point (20 atoms, 180 k-points, spin-polarised): 15 s on 16 vCPUs (Intel Xeon).", "PBEsol+U relaxation (20 atoms, 48 k-points, spin-polarised, 6 steps): 19 s on 16 vCPUs (Intel Xeon).", "PBEsol+U single point with band energies, 2 runs (20 atoms, 180 k-points, spin-polarised): 16 s (bands at 10 k-points) and 29 s (bands at 100 k-points) on 16 vCPUs (Intel Xeon).", "PBEsol+U DFPT Γ-point phonons, permittivity and Born charges with their ground state (20 atoms, 72 k-points, further k-points of its own for the field's response, spin-polarised): 4.2 min on 16 vCPUs (Intel Xeon).", "Together these used 14 vCPU-hours."]}}